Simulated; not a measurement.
{"formula": "SrTh(BO3)2", "space_group": "R-3", "property": "band gap", "method": {"name": "HSE06, without phonons or spin–orbit coupling, but for the values that name the coupling", "program": "dft"}, "notes": ["The change that spin–orbit coupling makes to the gap is from HSE06 made self-consistent with it."], "values": {"band_gap_eV": 6.38, "gap_type": "direct", "valence_top_at": "Γ", "conduction_bottom_at": "Γ", "least_direct_gap_eV": 6.38, "band_gap_with_spin_orbit_eV": 6.33, "least_direct_gap_with_spin_orbit_eV": 6.33}, "structure": {"cell": {"a": 5.177, "c": 17.907}, "sites": [["Sr", "3a", 0, 0, 0], ["Th", "3b", 0, 0, 0.5], ["B", "6c", 0, 0, 0.246], ["O", "18f", 0.0224, 0.2768, 0.2457]], "relaxed_in": "r²SCAN", "starting_structure": "a calculated one from the Alexandria database"}, "ground_state": {"method": "r²SCAN", "program": "dft", "energy_above_hull_meV_per_atom": 56, "band_gap_eV": 5.33, "band_gap_with_spin_orbit_eV": 5.29, "magnetic_order": "none"}, "notes_on_the_results": {"on_the_method": {"known_error": "In our tests on 19 crystals other than halides to which it gave over 6 eV, HSE06 missed the measured gap, mostly an edge of absorption, by 0.65 eV on average, and was usually too narrow."}}, "run_times": {"this_property": ["HSE06 single point with band energies (10 atoms, 50 k-points, bands at 2 k-points): 11 s on 16 vCPUs (Intel Xeon).", "HSE06 single point (10 atoms, 25 k-points): 7 s on 16 vCPUs (Intel Xeon).", "HSE06+SOC single point (10 atoms, 25 k-points): 34 s on 16 vCPUs (Intel Xeon).", "Together these used 14 vCPU-minutes."]}}